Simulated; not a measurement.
{"material": "amorphous SiO₂/largely crystalline HfO₂ with an oxide layer of 50% Eu and 50% La", "family": "dipole layers between amorphous silica and largely crystalline hafnia", "design": {"dopant": "La", "codopant": "Eu", "share": 50}, "added_cations_1e14_per_cm2": {"Eu": 3.63, "La": 3.63}, "method": "Learned potentials made this structure. NEP89 quenched the two films, and PET-MAD relaxed them, and then, with every mass set to 25 u, melted the middle of the stack at 5000 K, held it at 3200 K for 4.5 ps, cooled it to 1400 K in 9 ps and then to 100 K, and relaxed it. r²SCAN in VASP at 420 eV (PAW, Γ point, dipole correction) then relaxed it for up to 12 steps, towards 0.12 eV/Å. Atoms tagged 0 stayed where the potentials put them, and those tagged 2 moved as one body. A threshold shift is the vacuum step of a blank, which is the same stack with a layer of HfO₂, less this stack's. The learned potential is poor for open 4f shells, so it melted Y in place of Eu, and only the DFT relaxation tells the two apart. There Eu is trivalent, with its 4f electrons held in the core, so their levels are left out of the gap. Our DFT code has no PAW file of Eu, Gd or Yb with 4f in the core, so VASP calculated these cells. The undoped ones are our DFT code's.", "check_against_measurements": "This method missed its check: for six elements, differences between mean shifts were 0.32 V off, where 0.25 was allowed and predicting no change gives 0.44. That supports a large change's direction, and not its size. The other quantities are unchecked. No measured shift was compared for Eu.", "limits": "There is no silicon channel, gate metal or fixed charge, and the layer was put at the interface by hand. The potentials have no explicit long-range electrostatics. PET-MAD's energies favour large dipoles more than r²SCAN's do, so it probably exaggerates differences between layers. The slab's free faces can set its gap. The melt's height is fixed by an assumed volume for each oxide, which the added thickness mostly repeats.", "note": "This is one small glass. Its step scatters from glass to glass by 0.6 to 1.2 V, depending on the layer, so only the mean of many is a prediction. A state's shares are of its weight inside VASP's PAW spheres, and another division would give other shares.", "zero_of_the_shifts": "The blank only adds HfO₂ to HfO₂, which should shift nothing, yet its vacuum step lies 0.26 ± 0.05 V from that of the stack with no layer, for an unknown cause. So the zero of these shifts is unsure by about that much, and those from the blank were mostly more negative than the measured ones.", "threshold_shift_of_all_cells_V": {"mean": -0.536, "standard_error": 0.068, "cells": 127, "mean_from_the_stack_with_no_layer": -0.275}, "r2SCAN": {"vacuum_step_hafnia_less_silica_eV": -0.013, "slab_gap_eV": 3.975, "highest_filled_state_shares": {"O": 0.94, "Si": 0.0, "Hf": 0.06, "La": 0.0, "Eu": 0.0}, "lowest_empty_state_shares": {"O": 0.44, "Si": 0.45, "Hf": 0.0, "La": 0.02, "Eu": 0.09}, "threshold_shift_V": -1.254, "largest_force_left_eV_per_angstrom": 0.204, "dopants": {"Eu": {"effective_coordination_number": 4.66, "oxygen_bond_angstrom": 2.272, "share_of_its_oxygens_on_Si": 0.44, "share_of_its_oxygens_on_Hf": 0.56}, "La": {"effective_coordination_number": 5.38, "oxygen_bond_angstrom": 2.435, "share_of_its_oxygens_on_Si": 0.37, "share_of_its_oxygens_on_Hf": 0.74}}, "Si_O_Si_bridges": 42, "oxygens_on_one_Si": 12, "O_O_bonds": 0}, "structure_from_the_learned_potentials": {"cell_angstrom": [10.5, 10.5, 29.0], "elements": "O O Si O O O O O O Si Si O Si Si Si O O O Si O O O Si O O O Si Si O O Si O O O Si O Si O O Si O O O O O Si O Si O Si Si O O Si Si Si O O O O O Si O O O O Si Si O O O O Hf O O Hf Hf O O Hf O O O Hf O O O O O O O O O Hf O O O Hf Hf O O Hf O Hf O O Hf O Hf O Hf O O O Hf O Hf Hf O O O O O Hf Hf O Hf Hf Hf Hf O O O O O O Hf O O O O Hf O O O O O La La Eu O O O O Eu O O La La O Eu O O Eu", "tags": "01111011100000101111101111100001011011100010001001100011011011101101010121122121111122211211222211222111122221212111122222112112111111221122222211111111111111111111", "positions_angstrom": [[4.499, 5.243, 7.831], [2.082, 2.368, 9.375], [7.771, 6.689, 12.442], [9.281, 0.778, 12.895], [2.998, 5.798, 12.514], [5.368, 9.921, 7.661], [8.408, 10.483, 10.678], [2.586, 8.582, 11.695], [1.686, 5.662, 14.836], [0.792, 3.009, 8.482], [7.914, 2.068, 6.207], [8.447, 5.785, 8.341], [2.76, 0.124, 5.467], [0.438, 2.083, 5.697], [7.731, 6.672, 9.454], [2.792, 8.955, 5.054], [4.787, 3.999, 13.109], [1.206, 1.337, 11.704], [1.49, 5.745, 13.222], [8.031, 5.945, 10.901], [0.052, 8.837, 10.855], [0.823, 3.657, 5.312], [3.705, 8.599, 10.557], [5.949, 0.942, 9.688], [8.352, 8.158, 9.513], [0.827, 1.52, 14.343], [2.468, 2.022, 10.9], [3.788, 9.513, 7.855], [1.086, 4.467, 7.763], [6.609, 2.054, 5.202], [2.963, 7.455, 5.884], [3.804, 7.133, 9.897], [4.731, 3.863, 5.577], [8.656, 5.685, 13.32], [4.738, 5.939, 9.302], [4.02, 1.155, 5.049], [3.901, 4.556, 11.907], [0.715, 7.091, 12.744], [5.029, 9.308, 11.253], [8.201, 5.135, 6.884], [9.337, 1.757, 5.454], [6.716, 5.608, 6.315], [2.775, 3.402, 11.679], [8.079, 3.522, 6.912], [2.84, 0.066, 7.086], [6.01, 0.874, 8.077], [6.161, 6.695, 9.198], [5.057, 2.26, 5.735], [9.622, 5.495, 6.114], [0.407, 0.737, 13.003], [5.291, 0.443, 11.09], [3.342, 8.028, 7.362], [1.396, 0.926, 5.007], [5.08, 5.308, 6.302], [1.031, 8.536, 12.123], [5.436, 5.28, 16.325], [7.493, 1.018, 7.398], [3.844, 1.166, 11.216], [6.24, 6.874, 12.81], [1.676, 6.366, 5.901], [4.649, 4.832, 10.486], [8.064, 1.089, 11.841], [10.166, 3.303, 9.586], [4.261, 6.503, 5.504], [3.332, 9.638, 9.392], [4.956, 3.69, 16.406], [0.707, 5.04, 6.251], [8.926, 8.951, 10.813], [0.707, 1.94, 7.279], [0.655, 4.44, 12.812], [5.08, 1.998, 7.348], [8.063, 2.677, 11.727], [9.074, 4.699, 22.454], [5.857, 2.159, 20.1], [8.274, 7.059, 17.189], [3.822, 2.112, 23.56], [7.322, 2.113, 23.562], [3.25, 8.457, 17.51], [5.571, 6.061, 23.935], [2.411, 7.074, 16.284], [5.33, 10.155, 20.303], [4.985, 7.546, 19.684], [2.281, 7.445, 19.874], [9.555, 8.598, 17.571], [0.318, 8.835, 22.178], [9.075, 3.256, 23.984], [3.822, 8.834, 22.175], [6.521, 1.477, 17.812], [9.704, 7.684, 19.402], [3.826, 6.113, 21.976], [3.75, 3.138, 18.954], [1.825, 2.603, 16.625], [7.316, 8.833, 22.177], [9.067, 9.947, 22.461], [7.32, 6.114, 21.976], [9.068, 0.813, 23.934], [2.119, 4.861, 20.299], [0.525, 6.328, 19.919], [5.57, 9.951, 22.464], [7.327, 3.584, 22.168], [2.071, 3.254, 23.978], [0.186, 0.661, 19.789], [5.506, 4.823, 20.279], [7.115, 10.496, 16.487], [9.266, 5.019, 20.34], [0.322, 6.115, 21.975], [5.575, 4.701, 22.453], [5.571, 0.816, 23.94], [0.319, 7.358, 23.564], [4.426, 6.298, 15.556], [3.821, 7.359, 23.564], [2.159, 10.354, 20.312], [9.066, 8.502, 23.989], [2.852, 5.599, 17.755], [9.389, 3.646, 18.813], [8.956, 9.835, 16.049], [5.821, 3.421, 18.477], [0.32, 2.111, 23.558], [2.07, 6.059, 23.931], [3.824, 3.583, 22.166], [2.07, 0.812, 23.931], [0.318, 0.864, 21.975], [0.776, 2.539, 19.3], [7.256, 0.554, 19.709], [7.317, 7.358, 23.565], [0.324, 5.092, 18.279], [1.967, 3.776, 18.199], [2.07, 9.946, 22.459], [3.587, 8.951, 19.392], [3.878, 5.874, 19.648], [0.484, 7.533, 16.623], [9.549, 3.384, 16.783], [8.849, 1.799, 19.335], [3.802, 0.326, 18.324], [3.828, 0.864, 21.977], [2.07, 8.502, 23.987], [4.023, 1.377, 19.987], [4.201, 1.486, 14.836], [7.318, 0.864, 21.978], [0.322, 3.584, 22.164], [5.567, 8.505, 23.993], [2.074, 4.698, 22.453], [9.071, 6.061, 23.933], [5.573, 3.258, 23.979], [3.0, 8.503, 14.913], [7.828, 1.54, 15.401], [0.208, 10.419, 17.94], [9.183, 5.561, 15.807], [2.706, 3.105, 14.606], [4.953, 7.893, 14.184], [5.622, 9.502, 15.574], [9.043, 10.122, 20.418], [0.808, 9.686, 13.216], [6.446, 0.776, 12.231], [9.5, 4.204, 11.416], [7.573, 4.319, 18.419], [6.834, 5.127, 15.518], [7.295, 6.588, 19.439], [6.268, 2.832, 14.433], [7.562, 9.588, 18.291], [10.068, 1.382, 16.172], [5.464, 5.603, 17.927], [8.381, 8.203, 12.151], [3.6, 10.31, 16.16]]}, "structure_after_r2SCAN": {"cell_angstrom": [10.5, 10.5, 29.0], "elements": "O O Si O O O O O O Si Si O Si Si Si O O O Si O O O Si O O O Si Si O O Si O O O Si O Si O O Si O O O O O Si O Si O Si Si O O Si Si Si O O O O O Si O O O O Si Si O O O O Hf O O Hf Hf O O Hf O O O Hf O O O O O O O O O Hf O O O Hf Hf O O Hf O Hf O O Hf O Hf O Hf O O O Hf O Hf Hf O O O O O Hf Hf O Hf Hf Hf Hf O O O O O O Hf O O O O Hf O O O O O La La Eu O O O O Eu O O La La O Eu O O Eu", "tags": "01111011100000101111101111100001011011100010001001100011011011101101010121122121111122211211222211222111122221212111122222112112111111221122222211111111111111111111", "positions_angstrom": [[4.499, 5.243, 7.831], [2.088, 2.384, 9.357], [7.776, 6.765, 12.401], [9.333, 0.913, 12.883], [2.976, 5.794, 12.452], [5.368, 9.921, 7.661], [8.494, 10.546, 10.658], [2.586, 8.588, 11.685], [1.642, 5.687, 14.766], [0.792, 3.009, 8.482], [7.914, 2.068, 6.207], [8.447, 5.785, 8.341], [2.76, 0.124, 5.467], [0.438, 2.083, 5.697], [7.723, 6.723, 9.415], [2.792, 8.955, 5.054], [4.807, 4.044, 13.088], [1.249, 1.295, 11.652], [1.467, 5.722, 13.154], [8.026, 6.023, 10.865], [0.076, 8.807, 10.721], [0.823, 3.657, 5.312], [3.696, 8.602, 10.541], [5.977, 0.934, 9.682], [8.328, 8.217, 9.448], [0.962, 1.402, 14.317], [2.499, 2.014, 10.874], [3.788, 9.513, 7.855], [1.086, 4.467, 7.763], [6.609, 2.054, 5.202], [2.963, 7.455, 5.884], [3.794, 7.143, 9.871], [4.731, 3.863, 5.577], [8.667, 5.771, 13.287], [4.746, 5.958, 9.291], [4.02, 1.155, 5.049], [3.918, 4.565, 11.884], [0.687, 7.026, 12.579], [5.031, 9.298, 11.22], [8.201, 5.135, 6.884], [9.337, 1.757, 5.454], [6.716, 5.608, 6.315], [2.814, 3.394, 11.638], [8.079, 3.522, 6.912], [2.84, 0.066, 7.086], [6.01, 0.874, 8.077], [6.155, 6.733, 9.143], [5.057, 2.26, 5.735], [9.622, 5.495, 6.114], [0.454, 0.715, 12.959], [5.318, 0.43, 11.085], [3.342, 8.028, 7.362], [1.396, 0.926, 5.007], [5.08, 5.308, 6.302], [1.008, 8.498, 12.029], [5.378, 5.284, 16.237], [7.493, 1.018, 7.398], [3.875, 1.158, 11.177], [6.237, 6.925, 12.716], [1.676, 6.366, 5.901], [4.682, 4.857, 10.474], [8.086, 1.116, 11.835], [10.12, 3.262, 9.534], [4.261, 6.503, 5.504], [3.314, 9.645, 9.38], [4.878, 3.698, 16.297], [0.707, 5.04, 6.251], [8.953, 8.993, 10.739], [0.707, 1.94, 7.279], [0.671, 4.377, 12.785], [5.08, 1.998, 7.348], [7.965, 2.705, 11.714], [9.034, 4.654, 22.339], [5.827, 2.138, 19.999], [8.212, 7.04, 17.132], [3.782, 2.068, 23.445], [7.282, 2.068, 23.447], [3.16, 8.45, 17.445], [5.532, 6.017, 23.82], [2.347, 7.072, 16.243], [5.3, 10.135, 20.21], [4.924, 7.519, 19.572], [2.229, 7.402, 19.776], [9.494, 8.565, 17.522], [0.278, 8.791, 22.063], [9.035, 3.212, 23.869], [3.782, 8.79, 22.06], [6.47, 1.467, 17.715], [9.643, 7.624, 19.331], [3.786, 6.068, 21.861], [3.71, 3.104, 18.872], [1.855, 2.541, 16.578], [7.277, 8.789, 22.062], [9.027, 9.903, 22.346], [7.28, 6.07, 21.861], [9.028, 0.768, 23.819], [2.069, 4.815, 20.189], [0.478, 6.284, 19.819], [5.53, 9.906, 22.35], [7.287, 3.54, 22.053], [2.031, 3.21, 23.863], [0.141, 0.634, 19.702], [5.453, 4.791, 20.186], [7.035, 10.452, 16.435], [9.236, 4.958, 20.239], [0.283, 6.071, 21.86], [5.535, 4.656, 22.338], [5.531, 0.772, 23.826], [0.279, 7.313, 23.45], [4.377, 6.334, 15.497], [3.781, 7.314, 23.449], [2.109, 10.309, 20.22], [9.026, 8.458, 23.874], [2.791, 5.569, 17.668], [9.338, 3.605, 18.708], [8.859, 9.743, 15.986], [5.767, 3.396, 18.388], [0.281, 2.067, 23.443], [2.03, 6.014, 23.816], [3.785, 3.538, 22.051], [2.031, 0.768, 23.816], [0.278, 0.82, 21.86], [0.721, 2.496, 19.188], [7.22, 0.539, 19.625], [7.277, 7.314, 23.45], [0.272, 5.041, 18.183], [1.93, 3.745, 18.142], [2.03, 9.902, 22.344], [3.531, 8.922, 19.314], [3.83, 5.85, 19.559], [0.412, 7.496, 16.575], [9.498, 3.361, 16.679], [8.819, 1.75, 19.203], [3.758, 0.299, 18.265], [3.788, 0.82, 21.862], [2.03, 8.457, 23.872], [4.001, 1.352, 19.906], [4.224, 1.516, 14.715], [7.278, 0.82, 21.863], [0.283, 3.54, 22.049], [5.528, 8.461, 23.878], [2.034, 4.654, 22.338], [9.031, 6.016, 23.818], [5.533, 3.214, 23.864], [2.858, 8.501, 14.853], [7.781, 1.453, 15.317], [0.165, 10.349, 17.872], [9.162, 5.561, 15.775], [2.728, 3.136, 14.586], [4.866, 7.974, 14.086], [5.506, 9.532, 15.557], [9.006, 10.098, 20.313], [0.697, 9.627, 13.115], [6.487, 0.711, 12.22], [9.472, 4.22, 11.39], [7.524, 4.276, 18.343], [6.788, 5.115, 15.448], [7.244, 6.536, 19.371], [6.266, 2.825, 14.408], [7.509, 9.572, 18.227], [10.024, 1.308, 16.091], [5.408, 5.563, 17.848], [8.405, 8.272, 12.093], [3.406, 10.392, 16.091]]}, "run_times": ["melt and quench of 2 cells with the learned potential PET-MAD, 64 runs (164 atoms): 2,066 to 4,894 s each on 4 vCPUs (AMD EPYC, Intel Xeon).", "r²SCAN relaxation in VASP, 127 runs (164 atoms): 2,316 to 6,812 s each on 16 vCPUs (AMD EPYC, Intel Xeon).", "HSE06 single point in VASP, 4 runs (164 atoms): 1,960 to 2,099 s each on 16 vCPUs (AMD EPYC)."]}